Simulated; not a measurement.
{"formula": "La3AgSiS7", "space_group": "P6_3", "property": "point defect", "of": {"defect": "Ag on La's site"}, "method": {"name": "HSE06 supercell at one k-point, with the atoms held where r²SCAN left them after a search in PBEsol, and corrected for its size", "program": "VASP 6.6.1, with our DFT code for the band gap and the permittivities, and pydefect 0.10.1 for the correction", "known_error": "This sort of defect wasn't checked systematically, but donors' levels deeper than 0.1 eV were 0.3 eV from measured ones on average, and anion vacancies' 0.5 eV; it binds localised holes less deeply than our study in r²SCAN, by up to 2 eV in the widest gaps."}, "notes": ["Charges from +2 to −4 were calculated, in a supercell of 48 atoms whose images lie 10.5 Å apart. There, at one mean-value k-point, away from Γ, VASP relaxed 25 defect structures with PBEsol, and then, with r²SCAN, the best at each charge that the defect held. A relaxation stops, often at its first step in the second functional, once it is predicted to gain under 4 meV more in the first or 8 meV in the second, and that gain is counted. One that runs out of steps may have up to 50 meV left. The size correction (after Kumagai and Oba) uses a static permittivity of 14.9 to 15.6 by axis.", "VASP then ran HSE06 on five of the defect's structures and on the perfect cell, with the atoms held. Those are the states that were stable in r²SCAN or might become so, with any other spin that lay lowest in PBEsol but that neither of the two could hold, and the hybrid hasn't tested any other charge. The valence-band top is the perfect cell's highest level, moved by r²SCAN's step from its k-point to the true top, and the gap of 2.8 eV is HSE06's by our DFT code.", "Where Ag has a partly filled d or f shell, its levels are less sure, since its structures and spins come from semilocal functionals, and a hybrid too can misplace such a shell. Much of the conduction-band bottom lies on La, whose 4f levels r²SCAN misplaces, so the defect's levels are less sure than usual.", "Only the nearest neighbours are listed, so longer bonds may be left out.", "The remaining notes are on the crystal's structure and ground state.", "r²SCAN puts Cu's and Ag's filled d levels too high, so such a compound's gap is typically 0.6 to 1.1 eV too narrow, and can close."], "caution": "Some of these results are doubtful; see the notes after them.", "structure": {"cell": {"a": 10.497, "c": 5.817}, "sites": [["Ag", "2a", 0, 0, 0], ["La", "6c", 0.121, 0.3596, 0.0363], ["Si", "2b", "1/3", "2/3", 0.6251], ["S", "2b", "1/3", "2/3", 0.2638], ["S", "6c", 0.0868, 0.2637, 0.5243], ["S", "6c", 0.1194, 0.5935, 0.7659]], "relaxed_in": "r²SCAN", "starting_structure": "a measured one from the Crystallography Open Database"}, "values": {"host_band_gap_eV": 2.8, "stable_charges": [0, -1, -2], "transition_levels": [{"charges": "0/-1", "above_valence_band_eV": 0.55, "below_conduction_band_eV": 2.25}, {"charges": "-1/-2", "above_valence_band_eV": 0.86, "below_conduction_band_eV": 1.94}]}, "ground_state": {"method": "r²SCAN", "program": "our DFT code", "energy_above_hull_meV_per_atom": 0, "magnetic_order": "none"}, "notes_on_the_results": {"notes": ["A carrier is widely spread in the hybrid. In so small a cell its exchange with itself and the size correction then make its level too deep, so that isn't settled.", "A charge of +1 isn't counted, since its last carriers are probably the band's own, which only so small a cell holds near the defect.", "As the Fermi level rises through the gap, the defect's charge seems to go from +1 to 0, then −1, then −2. (+1/0) isn't settled, and came out 0.15 eV above the valence-band top and 2.65 eV below the conduction-band bottom. (0/−1) lies 0.55 eV above the valence-band top and 2.25 eV below the conduction-band bottom. (−1/−2) lies 0.86 eV above the valence-band top and 1.94 eV below the conduction-band bottom.", "Counting from the valence-band top, the study from r²SCAN's energies, in the same gap, has (0/−1) unsettled at 0.70 eV; (−1/−2) at 1.08 eV. That study's energy at a charge of −1 isn't plain r²SCAN's, whose self-interaction tends to spread a carrier. The trapped hole's energy is taken from its orbital, as calculated in the same structure without that carrier.", "At a charge of −2, it has 4 S at 2.57 to 2.86 Å and 1 Ag at 3.12 Å, where La had 8 S at 2.92 to 3.15 Å and 1 Ag at 3.33 Å (of which 4 S are now 3.53 to 3.90 Å away), and lies 0.9 Å off the site. At a charge of −1, with one unpaired electron and 71% of the atoms' spin on one Ag and three S, it has 4 S at 2.45 to 2.64 Å and 1 Ag at 3.42 Å, where La had 8 S at 2.92 to 3.15 Å and 1 Ag at 3.33 Å (of which 4 S are now 3.79 to 4.13 Å away), and lies 1.3 Å off the site. At a charge of 0, it has 4 S at 2.45 to 2.55 Å, where La had 8 S at 2.92 to 3.15 Å and 1 Ag at 3.33 Å (of which 1 Ag is now 3.70 Å away and 4 S are now 3.53 to 4.28 Å away), and lies 1.3 Å off the site. At a charge of +1, with one unpaired electron and 59% of the atoms' spin on two S and one Ag, it has 4 S at 2.47 to 2.52 Å, where La had 8 S at 2.92 to 3.15 Å and 1 Ag at 3.33 Å (of which 1 Ag is now 3.54 Å away and 4 S are now 3.56 to 4.28 Å away), and lies 1.3 Å off the site.", "At a charge of +1 a carrier has a wide orbital, which in so small a cell gains up to 0.12 eV too much by exchange with itself, so it may be bound that much less. With self-interaction taken out, the study in r²SCAN traps a hole 1.08 eV from the valence-band top, at a charge of −1. Methods can differ by half an eV or more on such a carrier, even on one structure.", "HSE06 often makes so wide a gap too narrow, by a few tenths of an eV or, in the widest, by over 2 eV, so levels may lie further from one edge or both than is given, and one just inside the true gap may be missed."]}, "run_times": {"this_property": ["Our DFT code, r²SCAN single point (24 atoms, 36 k-points): 22 s on 4 vCPUs (AMD EPYC).", "Our DFT code, HSE06 single point with band energies (24 atoms, 36 k-points, bands at 2 k-points): 3.0 min on 32 vCPUs (AMD EPYC).", "Our DFT code, r²SCAN single point with band energies (24 atoms, 45 k-points, bands at 4 k-points): 31 s on 4 vCPUs (AMD EPYC).", "Our DFT code, r²SCAN DFPT Γ-point phonons, permittivity and Born charges with their ground state (24 atoms, 45 k-points, further k-points of its own for the field's response): 2.6 min on 16 vCPUs (AMD EPYC).", "pydefect, finite-size charge corrections, 43 runs: 2 to 4 s each on 4 vCPUs, summing to 1.7 min.", "Its runs, timed or not, include those on the perfect crystal, and the semilocal search for the defect's structures."]}}